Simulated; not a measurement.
{"formula": "CdCrF5", "space_group": "C2/c", "property": "refractive index and optical absorption", "method": {"name": "r²SCAN+U by independent particles, moved to HSE06's gap, without excitons, local fields, phonons or spin–orbit coupling", "program": "dft", "known_error": "We have no test on magnets, and in our tests on 54 other crystals with direct gaps over 1.2 eV, it missed the refractive index measured below the gap by 3% on average."}, "notes": ["In a magnet one shift for all transitions is crude, and those within an ion's own shell, which colour many such crystals, are missing.", "The onsets share the error of HSE06's gap. In our tests on 44 magnetic insulators of 3d metals, HSE06 missed the measured gap, mostly an edge of absorption, by 0.7 eV on average, and was usually too wide.", "The remaining notes are on the crystal's structure and ground state.", "In our tests on five chlorides and bromides, the gap in r²SCAN with a U was up to 1.5 eV too narrow. We have tested no fluoride, whose gap may be several eV too narrow.", "r²SCAN+U can choose the wrong magnetic order, or give one to a crystal that really has none."], "caution": "The crystal's structure or ground state is in some doubt; see the notes after the results.", "values": {"refractive_index_at_long_wavelengths": 1.53, "electronic_permittivity": 2.33, "refractive_index_at_589_nm": 1.54, "refractive_index_at_589_nm_by_polarisation": {"along c": 1.51, "along b": 1.54, "perpendicular to the bc plane": 1.56}, "birefringence_at_long_wavelengths": 0.043, "birefringence_at_589_nm": 0.046, "abbe_number": 63, "onset_of_direct_absorption_at_1_per_μm_eV": 5.83, "onset_above_band_gap_eV": 0.72, "onset_of_direct_absorption_at_10_per_μm_eV": 7.53, "direct_absorption_at_589_nm_per_μm": 0, "efficiency_of_an_ideal_solar_cell_0.5_μm_thick_by_direct_absorption_percent": 0.0}, "structure": {"cell": {"a": 8.871, "b": 6.428, "c": 7.499, "beta": 115.03}, "sites": [["Cd", "4e", 0, 0.4574, 0.25], ["Cr", "4a", 0, 0, 0], ["F", "4e", 0, 0.0744, 0.25], ["F", "8f", 0.019, 0.2942, 0.9758], ["F", "8f", 0.2325, 0.0312, 0.6223]], "relaxed_in": "r²SCAN+U (U = 1 eV on Cr)", "starting_structure": "a guess, made by putting other elements into another crystal's structure, and relaxing or resizing it with learned potentials"}, "ground_state": {"method": "r²SCAN+U", "program": "dft", "energy_above_hull_meV_per_atom": 26, "magnetic_order": "antiferromagnetic"}, "notes_on_the_results": {"notes": ["Every transition is moved up by 1.76 eV, which makes the least direct gap 5.17 eV, as in HSE06. The band gap in HSE06 is 5.11 eV, and without phonons nothing is absorbed between the two.", "The transition across r²SCAN+U's least direct gap, at Γ, is forbidden or nearly so: its Kane energy 2|p|²/m is under 0.01 eV. The first transition at that point whose mean Kane energy is 1 eV or more lies 2.99 eV higher.", "Direct absorption that is under 1 per μm, but can still matter in a thick piece, begins at the least direct gap of 5.17 eV.", "Some polarisation reaches 1 per μm at 5.77 eV, and each has done so by 6.71 eV. But they don't all reach it at once until 6.95 eV.", "Up to 12 eV, the mean ε₂, smoothed by 0.1 eV, has peaks of 1.3 at 8.1 eV, 3.5 at 9.1 eV and 2.4 at 10.5 eV.", "The remaining notes are on the crystal's structure and ground state.", "In rougher runs, whose k-points may differ, another magnetic order lies only 2.8 meV per Cr above the one that is given, and has a gap in r²SCAN+U that is about 0.4 eV narrower."]}, "run_times": {"this_property": ["HSE06 single point with band energies (14 atoms, 32 k-points, bands at 3 k-points, spin-polarised): 16 s on 16 vCPUs (AMD EPYC).", "r²SCAN+U single point with independent-particle optics (14 atoms, 245 k-points, 122 bands, k·p interpolation between the k-points, spin-polarised): 89 s on 16 vCPUs (Intel Xeon).", "r²SCAN+U single point with independent-particle optics (14 atoms, 245 k-points, 1 k-point for the optics, 33 empty bands, spin-polarised): 28 s on 16 vCPUs (AMD EPYC).", "Together these used 35 vCPU-minutes."]}}